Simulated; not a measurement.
{"material": "amorphous SiO₂/largely crystalline HfO₂ with an oxide layer of 75% Al and 25% Sn", "family": "dipole layers between amorphous silica and largely crystalline hafnia", "design": {"dopant": "Sn", "codopant": "Al", "share": 75}, "added_cations_1e14_per_cm2": {"Al": 5.44, "Sn": 1.81}, "method": "Learned potentials made this structure. NEP89 quenched the two films, and PET-MAD relaxed them, and then, with every mass set to 25 u, melted the middle of the stack at 5000 K, held it at 3200 K for 4.5 ps, cooled it to 1400 K in 9 ps and then to 100 K, and relaxed it. r²SCAN at 500 eV (PAW, Γ point, dipole correction) then relaxed it for up to 12 steps, towards 0.12 eV/Å. Atoms tagged 0 stayed where the potentials put them, and those tagged 2 moved as one body. The undoped stacks' and crystalline oxides' values were calculated beforehand in the DFT code, with the same PAW files. A threshold shift is the vacuum step of a blank, which is the same stack with a layer of HfO₂, less this stack's.", "check_against_measurements": "This method missed its check: for six elements, differences between mean shifts were 0.32 V off, where 0.25 was allowed and predicting no change gives 0.44. That supports a large change's direction, and not its size. The other quantities are unchecked. Measured with Al alone, in other stacks: +40 mV for each 10¹⁴/cm² (Suarez-Segovia et al., IEEE Electron Device Letters), and +0.12 V for 0.56 nm of its oxide (Zheng et al., IEEE Transactions on Electron Devices, 2022). No measured shift was compared for Sn.", "limits": "There is no silicon channel, gate metal or fixed charge, and the layer was put at the interface by hand. The potentials have no explicit long-range electrostatics. PET-MAD's energies favour large dipoles more than r²SCAN's do, so it probably exaggerates differences between layers. The slab's free faces can set its gap. The melt's height is fixed by an assumed volume for each oxide, which the added thickness mostly repeats.", "note": "This is one small glass. Its step scatters from glass to glass by 0.6 to 1.2 V, depending on the layer, so only the mean of many is a prediction. A state's shares are as the DFT code divides it among the atoms, and another division would give other shares.", "zero_of_the_shifts": "The blank only adds HfO₂ to HfO₂, which should shift nothing, yet its vacuum step lies 0.26 ± 0.05 V from that of the stack with no layer, for an unknown cause. So the zero of these shifts is unsure by about that much, and those from the blank were mostly more negative than the measured ones. This layer's mean shift is negative from the blank and positive from the stack with no layer, so the calculation doesn't show which way it moves a threshold.", "threshold_shift_of_all_cells_V": {"mean": -0.05, "standard_error": 0.076, "cells": 117, "mean_from_the_stack_with_no_layer": 0.253}, "r2SCAN": {"vacuum_step_hafnia_less_silica_eV": -1.116, "slab_gap_eV": 2.619, "highest_filled_state_shares": {"Si": 0.01, "O": 0.96, "Hf": 0.0, "Al": 0.02, "Sn": 0.02}, "lowest_empty_state_shares": {"Si": 0.0, "O": 0.54, "Hf": 0.05, "Al": 0.04, "Sn": 0.37}, "threshold_shift_V": -0.485, "largest_force_left_eV_per_angstrom": 0.099, "dopants": {"Al": {"effective_coordination_number": 3.94, "oxygen_bond_angstrom": 1.781, "share_of_its_oxygens_on_Si": 0.26, "share_of_its_oxygens_on_Hf": 0.61}, "Sn": {"effective_coordination_number": 4.84, "oxygen_bond_angstrom": 2.019, "share_of_its_oxygens_on_Si": 0.0, "share_of_its_oxygens_on_Hf": 0.67}}, "Si_O_Si_bridges": 44, "oxygens_on_one_Si": 7, "O_O_bonds": 0}, "structure_from_the_learned_potentials": {"cell_angstrom": [10.5, 10.5, 29.0], "elements": "Si Si Si Si O Si O O O O O O O O Si O Si O O O O Si Si O Si O Si Si O Si O Si O O Si O O Si Si O Si O O O Si O Si O O O O O O O O Si O O O Si O O O O O O Si O O O Si O O O O Hf Hf Hf O O Hf O Hf O Hf O O Hf O O Hf Hf O O Hf Hf O O Hf Hf O O O O Hf O O Hf O Hf O O Hf O O O O O O O Hf O O O O Hf Hf O O O O O Hf Hf O O O O O O O O Hf Hf O O O Al O Al O O Al Al Sn O O O Sn Al O O Al O O", "tags": "101101010100101010011001100100000010100100011100110111110010110101011110122222222111122111122121111111221112212121212212111211212211122212122222111111111111111111111", "positions_angstrom": [[7.594, 0.496, 14.677], [0.029, 0.477, 6.44], [4.534, 1.279, 11.242], [2.003, 0.431, 10.02], [0.359, 4.674, 5.801], [8.582, 3.141, 11.758], [9.82, 3.483, 7.823], [7.341, 3.787, 12.546], [0.684, 6.24, 8.01], [7.523, 10.45, 13.102], [0.181, 1.954, 5.788], [3.672, 9.9, 8.092], [10.152, 7.649, 10.18], [10.15, 7.222, 5.812], [4.56, 3.925, 9.734], [7.643, 7.976, 5.89], [10.281, 6.222, 9.36], [6.54, 6.491, 7.688], [8.519, 3.264, 5.52], [2.836, 1.185, 11.144], [1.335, 8.376, 12.162], [5.299, 6.483, 8.7], [2.772, 0.63, 7.491], [4.02, 2.848, 16.372], [8.578, 10.477, 11.831], [7.267, 3.893, 7.742], [9.726, 9.904, 8.961], [3.306, 5.288, 11.873], [4.418, 3.445, 8.191], [9.18, 8.419, 6.316], [9.658, 9.838, 5.64], [4.358, 3.107, 6.621], [4.987, 6.878, 5.609], [2.139, 1.494, 8.719], [0.36, 5.133, 12.024], [1.559, 10.446, 6.648], [3.683, 9.146, 12.991], [0.732, 6.16, 6.38], [6.57, 6.749, 6.099], [5.168, 7.997, 9.352], [3.713, 6.039, 6.272], [9.44, 8.628, 7.935], [3.912, 6.239, 7.876], [5.082, 2.643, 10.568], [4.38, 9.382, 9.469], [4.576, 4.804, 12.682], [8.556, 4.02, 8.697], [9.779, 0.637, 7.884], [5.124, 0.088, 10.222], [10.085, 6.502, 12.529], [2.232, 6.563, 5.879], [2.954, 9.254, 10.356], [5.531, 5.264, 9.734], [9.481, 9.191, 12.287], [8.387, 3.307, 10.122], [10.337, 7.935, 11.801], [7.074, 5.351, 5.449], [8.817, 5.601, 9.02], [9.947, 3.858, 12.317], [9.993, 3.36, 6.212], [0.532, 5.254, 10.406], [4.894, 1.056, 12.744], [3.708, 4.437, 5.924], [0.631, 10.145, 9.837], [3.584, 1.677, 6.532], [1.866, 5.067, 12.625], [7.146, 3.866, 6.118], [3.217, 4.463, 10.45], [3.424, 6.899, 11.514], [8.58, 10.131, 10.141], [2.896, 8.365, 11.89], [5.812, 2.971, 5.887], [9.336, 3.217, 17.929], [0.747, 6.582, 23.498], [7.751, 6.581, 23.491], [4.25, 10.462, 22.02], [6.0, 2.627, 23.121], [7.75, 10.464, 22.022], [6.0, 4.098, 21.728], [9.502, 6.626, 21.535], [9.499, 2.627, 23.127], [2.758, 0.201, 17.901], [4.327, 9.132, 17.27], [7.612, 2.763, 19.695], [2.465, 1.476, 16.101], [6.001, 6.625, 21.535], [9.501, 4.098, 21.737], [4.234, 4.047, 18.17], [6.205, 7.99, 17.315], [4.214, 5.476, 19.848], [7.709, 9.498, 17.761], [7.75, 5.212, 22.018], [7.746, 3.775, 23.548], [7.909, 7.923, 19.285], [0.75, 5.214, 22.023], [7.695, 4.312, 18.258], [1.095, 5.292, 19.916], [0.581, 7.886, 19.467], [0.718, 4.024, 18.295], [2.593, 1.461, 19.521], [6.311, 1.418, 15.022], [2.469, 3.02, 18.243], [2.497, 1.378, 21.538], [2.499, 9.35, 21.737], [9.309, 1.686, 19.464], [0.815, 0.143, 19.763], [4.254, 7.968, 19.177], [0.748, 10.465, 22.024], [6.002, 1.375, 21.538], [5.987, 6.908, 19.34], [2.496, 6.629, 21.54], [7.978, 5.719, 16.389], [4.25, 5.213, 22.019], [6.506, 6.513, 13.932], [4.252, 6.579, 23.494], [2.266, 8.156, 17.521], [9.499, 9.349, 21.732], [4.251, 3.772, 23.546], [4.258, 0.289, 20.006], [6.001, 9.347, 21.731], [5.979, 1.396, 19.413], [7.757, 0.181, 19.802], [4.438, 2.73, 19.616], [0.749, 1.332, 23.498], [0.59, 2.646, 19.718], [0.797, 9.559, 18.012], [2.5, 2.626, 23.124], [5.868, 10.461, 17.942], [7.748, 9.023, 23.548], [0.747, 9.024, 23.549], [9.61, 8.479, 17.243], [2.552, 5.509, 17.73], [2.441, 6.821, 19.431], [2.499, 7.877, 23.125], [4.25, 9.022, 23.548], [0.75, 3.775, 23.551], [5.933, 4.337, 15.136], [7.75, 1.332, 23.497], [5.812, 5.493, 17.804], [4.249, 1.33, 23.493], [2.5, 4.099, 21.735], [9.499, 1.378, 21.541], [6.0, 7.875, 23.121], [9.499, 7.876, 23.121], [7.546, 5.448, 19.879], [8.974, 1.549, 11.857], [9.358, 0.511, 17.775], [6.18, 4.829, 13.389], [9.703, 5.764, 18.328], [3.902, 0.142, 13.886], [8.932, 1.38, 14.956], [4.108, 7.175, 16.021], [2.452, 6.736, 16.419], [10.063, 1.319, 16.226], [6.034, 6.379, 15.816], [6.206, 2.958, 17.627], [7.623, 9.78, 15.783], [0.896, 6.384, 15.693], [9.674, 6.667, 16.51], [9.477, 7.053, 19.675], [0.834, 0.059, 16.242], [0.77, 2.633, 16.431], [5.702, 2.762, 15.858], [2.586, 1.243, 14.237], [4.067, 10.165, 15.63]]}, "structure_after_r2SCAN": {"cell_angstrom": [10.5, 10.5, 29.0], "elements": "Si Si Si Si O Si O O O O O O O O Si O Si O O O O Si Si O Si O Si Si O Si O Si O O Si O O Si Si O Si O O O Si O Si O O O O O O O O Si O O O Si O O O O O O Si O O O Si O O O O Hf Hf Hf O O Hf O Hf O Hf O O Hf O O Hf Hf O O Hf Hf O O Hf Hf O O O O Hf O O Hf O Hf O O Hf O O O O O O O Hf O O O O Hf Hf O O O O O Hf Hf O O O O O O O O Hf Hf O O O Al O Al O O Al Al Sn O O O Sn Al O O Al O O", "tags": "101101010100101010011001100100000010100100011100110111110010110101011110122222222111122111122121111111221112212121212212111211212211122212122222111111111111111111111", "positions_angstrom": [[7.514, -0.031, 14.477], [0.029, 0.477, 6.44], [4.564, 1.254, 11.183], [2.007, 0.417, 10.003], [0.359, 4.674, 5.801], [8.583, 2.961, 11.688], [9.82, 3.483, 7.823], [7.257, 3.464, 12.402], [0.684, 6.24, 8.01], [7.421, 10.105, 12.854], [0.181, 1.954, 5.788], [3.672, 9.9, 8.092], [10.287, 7.595, 10.19], [10.15, 7.222, 5.812], [4.562, 3.897, 9.718], [7.643, 7.976, 5.89], [10.303, 6.176, 9.362], [6.54, 6.491, 7.688], [8.519, 3.264, 5.52], [2.876, 1.147, 11.104], [1.455, 8.266, 12.236], [5.299, 6.483, 8.7], [2.772, 0.63, 7.491], [3.941, 2.293, 16.034], [8.595, 10.316, 11.745], [7.267, 3.893, 7.742], [9.726, 9.904, 8.961], [3.22, 5.142, 11.766], [4.418, 3.445, 8.191], [9.18, 8.419, 6.316], [9.658, 9.838, 5.64], [4.358, 3.107, 6.621], [4.987, 6.878, 5.609], [2.139, 1.494, 8.719], [0.308, 5.023, 12.004], [1.559, 10.446, 6.648], [4.003, 8.909, 12.7], [0.732, 6.16, 6.38], [6.57, 6.749, 6.099], [5.183, 7.989, 9.35], [3.713, 6.039, 6.272], [9.44, 8.628, 7.935], [3.912, 6.239, 7.876], [5.124, 2.619, 10.526], [4.382, 9.362, 9.45], [4.487, 4.639, 12.56], [8.556, 4.02, 8.697], [9.779, 0.637, 7.884], [5.141, 0.065, 10.171], [10.112, 6.433, 12.514], [2.232, 6.563, 5.879], [2.932, 9.192, 10.293], [5.5, 5.258, 9.742], [9.637, 9.164, 12.246], [8.444, 3.215, 10.071], [10.454, 7.867, 11.811], [7.074, 5.351, 5.449], [8.817, 5.601, 9.02], [9.867, 3.77, 12.32], [9.993, 3.36, 6.212], [0.476, 5.13, 10.387], [4.944, 1.01, 12.674], [3.708, 4.437, 5.924], [0.609, 10.168, 9.863], [3.584, 1.677, 6.532], [1.821, 4.915, 12.576], [7.146, 3.866, 6.118], [3.145, 4.32, 10.354], [3.332, 6.723, 11.321], [8.547, 10.006, 10.093], [2.969, 8.22, 11.758], [5.812, 2.971, 5.887], [9.282, 2.547, 17.593], [0.713, 5.877, 23.155], [7.716, 5.876, 23.148], [4.216, 9.758, 21.678], [5.965, 1.922, 22.778], [7.715, 9.76, 21.679], [5.965, 3.393, 21.385], [9.467, 5.921, 21.192], [9.464, 1.922, 22.785], [2.687, -0.44, 17.589], [4.262, 8.541, 16.978], [7.56, 2.094, 19.354], [2.414, 0.885, 15.806], [5.966, 5.92, 21.192], [9.466, 3.393, 21.394], [4.178, 3.42, 17.869], [6.167, 7.398, 17.032], [4.174, 4.805, 19.527], [7.685, 8.865, 17.471], [7.716, 4.508, 21.675], [7.711, 3.07, 23.205], [7.89, 7.249, 18.958], [0.716, 4.51, 21.681], [7.655, 3.665, 17.917], [1.067, 4.622, 19.579], [0.534, 7.221, 19.128], [0.665, 3.36, 17.955], [2.548, 0.81, 19.194], [6.184, 0.804, 14.86], [2.431, 2.376, 17.927], [2.462, 0.673, 21.195], [2.464, 8.646, 21.394], [9.262, 1.03, 19.147], [0.766, -0.533, 19.437], [4.205, 7.305, 18.862], [0.713, 9.76, 21.681], [5.967, 0.67, 21.195], [5.946, 6.269, 19.051], [2.461, 5.924, 21.197], [7.933, 5.077, 16.115], [4.215, 4.508, 21.676], [6.559, 6.101, 13.772], [4.217, 5.875, 23.151], [2.209, 7.538, 17.194], [9.464, 8.644, 21.389], [4.216, 3.068, 23.203], [4.216, -0.395, 19.659], [5.966, 8.642, 21.388], [5.925, 0.747, 19.087], [7.721, -0.5, 19.46], [4.384, 2.06, 19.288], [0.714, 0.627, 23.156], [0.546, 1.977, 19.373], [0.739, 8.924, 17.669], [2.465, 1.922, 22.781], [5.842, 9.838, 17.623], [7.714, 8.318, 23.206], [0.712, 8.32, 23.206], [9.564, 7.838, 16.888], [2.526, 4.889, 17.392], [2.386, 6.172, 19.107], [2.464, 7.172, 22.782], [4.216, 8.317, 23.205], [0.715, 3.07, 23.208], [5.833, 3.847, 14.862], [7.715, 0.627, 23.154], [5.759, 4.899, 17.509], [4.214, 0.626, 23.15], [2.465, 3.394, 21.392], [9.464, 0.673, 21.198], [5.965, 7.17, 22.778], [9.464, 7.171, 22.778], [7.524, 4.777, 19.543], [8.986, 1.385, 11.814], [9.325, -0.136, 17.464], [6.105, 4.487, 13.19], [9.687, 5.106, 17.99], [4.096, -0.161, 13.703], [8.815, 0.891, 14.757], [4.064, 6.63, 15.718], [2.417, 6.126, 16.098], [10.008, 0.753, 15.962], [6.002, 5.848, 15.608], [6.127, 2.382, 17.299], [7.59, 9.189, 15.482], [0.864, 5.777, 15.36], [9.634, 6.018, 16.172], [9.449, 6.369, 19.344], [0.77, -0.519, 15.917], [0.726, 2.056, 16.117], [5.612, 2.252, 15.533], [2.595, 0.725, 13.948], [4.032, 9.664, 15.392]]}, "run_times": ["melt and quench of 2 cells with the learned potential PET-MAD, 64 runs (165 atoms): 2,051 to 6,573 s each on 4 vCPUs (AMD EPYC, Intel Xeon).", "r²SCAN relaxation, 127 runs (165 atoms): 98 to 1,062 s each on 16 vCPUs (AMD EPYC, Intel Xeon).", "HSE06 single point, 3 runs (165 atoms): 389 to 684 s each on 16 vCPUs (AMD EPYC)."]}